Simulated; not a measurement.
{"formula": "C2H12N2O7P2", "space_group": "P-1", "property": "relaxed structure and formation energy", "method": {"name": "r²SCAN+rVV10", "program": "dft", "known_error": "On molecular and organic crystals with hydrogen in our tests, none with a Hubbard U, it put 14 formation energies 0.1 eV per atom below their measured enthalpies, and made volumes 5% too small, on average. Its competing phases and elements may have used any of our builds. Put on one zero, their energies agreed within 0.13 meV per atom in nine of ten, but about one magnetic run in fifty ended in another state."}, "notes": ["The hull is built from a list of measured and predicted phases of these elements, in the same method. Most of those were relaxed by a learned potential and then loosely by DFT, which in a few left the potential's cell as it was.", "The formation energy leaves out zero-point energy, which matters with so much hydrogen, and in our tests those of compounds rich in N–H bonds lay 0.06 to 0.19 eV per atom below their measured enthalpies.", "The cohesive energy is relative to free atoms, and not to free molecules.", "An organic compound can lie far above the hull and still keep, since its bonds change only over high barriers.", "The groups are judged by their atoms' distances, and leave out bonds to metals.", "A label such as C1 counts that element's sites, in the structure's order.", "The formation energy is relative to graphite, H₂ molecules, black P (measured enthalpies usually start from red P or else from white P, which lies higher), O₂ molecules and N₂ molecules.", "Our list of phases has no other structure of this formula, so none was compared.", "In a crystal of molecules, the gap in r²SCAN+rVV10 was typically 35 to 45% narrower than by G₀W₀ in our tests."], "values": {"formation_energy_eV_per_atom": -1.081, "energy_above_hull_meV_per_atom": 47, "cohesive_energy_eV_per_atom": 4.28, "band_gap_eV": 6.24, "gap_is_direct": false, "least_direct_gap_eV": 6.3, "density_g_per_cm3": 1.84, "volume_Å3_per_atom": 8.59, "magnetic_order": "none", "covalent_groups_of_non_metals_per_formula_unit": {"C2H10N2": 1, "H2P2O7": 1}, "dimensions_of_bonding": 0, "is_polar": false, "nearest_neighbours_Å": {"H–O": 1.01, "H–N": 1.03, "C–H": 1.09, "P–O": 1.5}, "neighbours": {"C1 and C2": "2 H at 1.09 Å (108 to 109° apart), 1 N at 1.48 to 1.49 Å and 1 C at 1.51 Å (N–C–C 112 to 113°)", "H1, H2, H3 and H6": "1 C at 1.09 Å", "H4, H8, H10, H11 and H12": "1 N at 1.03 to 1.04 Å, facing 1 O at 1.76 to 1.94 Å (N–H···O 144 to 167°)", "H5": "1 O at 1.01 Å, facing 1 O at 1.55 Å (O–H···O 173°)", "H7": "1 N at 1.04 Å, facing 1 O at 1.69 Å (N–H···O 162°)", "H9": "1 O at 1.03 Å, facing 1 O at 1.49 Å (O–H···O 178°)", "P1 and P2": "4 O at 1.50 to 1.63 Å", "O1 and O5": "1 H at 1.01 to 1.03 Å and 1 P at 1.57 Å", "O2, O4 and O7": "1 P at 1.50 to 1.51 Å", "O3": "2 P at 1.61 and 1.63 Å (127° apart)", "O6": "1 H at 1.49 Å (bonded to another atom) and 1 P at 1.50 Å", "N1 and N2": "3 H at 1.03 to 1.04 Å and 1 C at 1.48 to 1.49 Å"}, "lowest_mixture_of_other_formulas": [{"formula": "NH4H2PO4", "space_group": "Fdd2", "share_of_atoms": 0.48, "formation_energy_eV_per_atom": -1.296, "structure_is_from": "the Materials Project"}, {"formula": "(NH4)4P4O12", "space_group": "Cmce", "share_of_atoms": 0.36, "formation_energy_eV_per_atom": -1.334, "structure_is_from": "the Materials Project"}, {"formula": "CH4", "space_group": "I-43m", "share_of_atoms": 0.1, "formation_energy_eV_per_atom": -0.258, "structure_is_from": "the Materials Project"}, {"formula": "C", "share_of_atoms": 0.06}], "energy_above_that_mixture_meV_per_atom": 47}, "measured": ["Measured at an unlisted temperature: a = 6.117 Å, b = 7.666 Å, c = 9.965 Å, α = 90.25°, β = 102.58° and γ = 101.56° (Comptes Rendus de l'Academie des Sciences, Serie II: Mecanique, Physique, Chimie, Sciences de la Terre et de l'Univers 316, 187, 1993; COD 2000091). The relaxed volume is 3.8% smaller. In the measured cell, the relaxed fractional coordinates put every atom within 0.29 Å of its measured place.", "Measured: volume 8.93 Å³/atom (diffraction)."], "structure": {"cell": {"a": 6.08, "b": 7.492, "c": 9.93, "alpha": 91.7, "beta": 103.74, "gamma": 101.29}, "sites": [["C", "2i", 0.1262, 0.2568, 0.1908], ["C", "2i", 0.1742, 0.278, 0.3473], ["H", "2i", 0.0596, 0.7623, 0.8513], ["H", "2i", 0.0607, 0.1681, 0.3823], ["H", "2i", 0.1415, 0.407, 0.3834], ["H", "2i", 0.1484, 0.5249, 0.1458], ["H", "2i", 0.2172, 0.8066, 0.3596], ["H", "2i", 0.1856, 0.1403, 0.1555], ["H", "2i", 0.2189, 0.4017, 0.028], ["H", "2i", 0.4085, 0.4692, 0.1854], ["H", "2i", 0.41, 0.8242, -0.013], ["H", "2i", 0.4354, 0.289, 0.5239], ["H", "2i", 0.4478, 0.1416, 0.3955], ["H", "2i", 0.4635, 0.6305, 0.6109], ["P", "2i", 0.1497, 0.3109, 0.724], ["P", "2i", 0.4588, 0.0608, 0.7963], ["O", "2i", 0.0826, 0.7377, 0.3932], ["O", "2i", 0.1125, 0.3927, 0.8539], ["O", "2i", 0.2058, 0.1103, 0.7543], ["O", "2i", 0.3368, 0.416, 0.6646], ["O", "2i", 0.3951, 0.7914, 0.0847], ["O", "2i", 0.4235, 0.8715, 0.8439], ["O", "2i", 0.4394, 0.9192, 0.3283], ["N", "2i", 0.237, 0.4227, 0.1348], ["N", "2i", 0.4171, 0.2695, 0.4183]], "relaxed_in": "r²SCAN+rVV10", "before_relaxation": {"source": "a measured one from the Crystallography Open Database", "space_group": "P-1", "cell": {"a": 6.117, "b": 7.666, "c": 9.965, "alpha": 90.25, "beta": 102.58, "gamma": 101.56}, "sites": [["C", "2i", 0.1352, 0.2617, 0.1863], ["C", "2i", 0.1762, 0.2758, 0.3417], ["H", "2i", 0.025, 0.758, 0.853], ["H", "2i", 0.06, 0.183, 0.368], ["H", "2i", 0.163, 0.382, 0.388], ["H", "2i", 0.173, 0.528, 0.15], ["H", "2i", 0.183, 0.789, 0.356], ["H", "2i", 0.196, 0.154, 0.157], ["H", "2i", 0.211, 0.402, 0.028], ["H", "2i", 0.38, 0.457, 0.169], ["H", "2i", 0.413, 0.821, 0.004], ["H", "2i", 0.427, 0.274, 0.509], ["H", "2i", 0.447, 0.168, 0.391], ["H", "2i", 0.495, 0.664, 0.611], ["P", "2i", 0.1565, 0.3164, 0.7251], ["P", "2i", 0.4582, 0.0686, 0.7974], ["O", "2i", 0.0727, 0.7309, 0.3863], ["O", "2i", 0.1222, 0.3965, 0.8526], ["O", "2i", 0.2124, 0.1218, 0.7575], ["O", "2i", 0.339, 0.418, 0.6608], ["O", "2i", 0.3975, 0.7977, 0.0857], ["O", "2i", 0.4113, 0.8797, 0.8433], ["O", "2i", 0.4388, 0.9518, 0.3266], ["N", "2i", 0.2438, 0.4262, 0.1307], ["N", "2i", 0.4119, 0.2645, 0.4127]]}}, "notes_on_the_results": {"notes": ["DFT reaches this structure both by itself and after a learned potential has taken the relaxation's first steps. No distortion of lower symmetry was looked for, except any that an order of spins or orbitals brings, so the crystal may be unstable against one.", "Through its 4 O, each P shares a corner with 1 P (P–O–P 127°). That count leaves out C and N.", "The strongest bonds, judged by their lengths, form separate C₂H₁₀N₂ and H₂P₂O₇ groups, and the shortest contact between those is H–O at 1.49 Å. That joins two of one kind of part, and not parts of different kinds. Between atoms other than H it is O–O at 2.52 Å.", "The relaxed crystal is itself among the listed phases, and the Materials Project or the COD lists a sample in its space group.", "No moments survive from a start with parallel spins.", "The band gap is indirect, from the zone-boundary point k = (0, 0.5, −0.5) to Γ. The least direct gap lies at Γ. Here k is in the reciprocal axes of the conventional cell."]}, "run_times": {"relaxation_and_ground_state": ["The learned potential PET-MAD, first guess at the structure, which DFT may not use (50 atoms): 51 s on 4 vCPUs (AMD EPYC).", "r²SCAN+rVV10 single point, 2 runs (50 atoms, 24 k-points, spin-polarised): 11 s each on 16 vCPUs (AMD EPYC).", "r²SCAN+rVV10 relaxation, 4 runs (50 atoms): from 17 s (18 k-points, 9 steps) to 27 s (24 k-points, 12 steps) on 16 vCPUs, summing to 86 s.", "r²SCAN+rVV10 single point with band energies, 2 runs (50 atoms, 24 k-points): 9 s (bands at 30 k-points) and 25 s (bands at 117 k-points) on 16 vCPUs (AMD EPYC).", "Together these used 41 vCPU-minutes."]}}